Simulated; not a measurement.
{"formula": "BaGeSe3", "space_group": "Cmce", "property": "lattice thermal conductivity", "of": {"temperature_K": 600}, "method": {"name": "the phonons' Boltzmann equation with three-phonon, four-phonon and isotope scattering, and wave-like tunnelling between branches, on forces from r²SCAN+rVV10", "program": "The DFT code, phono3py 4.13 and FourPhonon 1.3, with our own scripts for the force constants", "known_error": "In our tests near 300 K, some in PBEsol, crystals that were too anharmonic for this method or had imaginary modes came out at 0.3 to 4 times the measured value."}, "notes": ["The crystal is taken as perfectly ordered, and any mixing of its elements on one kind of site, as in a solid solution, would usually lower the conductivity, and greatly if their masses differ widely.", "An element's sites are numbered in the order in which the structure lists them.", "Wavevectors q are in the reciprocal axes of the conventional cell.", "The remaining notes are on the crystal's structure and ground state.", "The gap in r²SCAN+rVV10 is typically 20 to 30% too narrow, by our tests."], "caution": "Some of these results are doubtful; see the notes after them.", "structure": {"cell": {"a": 14.535, "b": 12.533, "c": 6.343}, "sites": [["Ba", "8e", 0.25, 0.118, 0.25], ["Ge", "8f", 0, 0.0879, 0.6705], ["Se", "8f", 0, 0.1037, 0.2918], ["Se", "16g", 0.1475, 0.1366, 0.7753]], "relaxed_in": "r²SCAN+rVV10", "starting_structure": "a calculated one from the Alexandria database"}, "values": {"conductivity_W_per_m_K": null}, "ground_state": {"method": "r²SCAN+rVV10", "program": "dft", "energy_above_hull_meV_per_atom": 45, "magnetic_order": "none"}, "notes_on_the_results": {"notes": ["The conductivity isn't settled, since at 600 K the calculated widths of its phonons are on average 10.5% of their frequencies, and we trust this perturbation theory only up to 8%. Without four-phonon scattering, whose calculated rates are unsure once they are so high, the mean width would be 6.5%. The fitted force constants give no imaginary phonon.", "The solution itself came to 0.40 W/(m K), as a mean over directions. That and the figures below may be far off, and count as no values. In our tests, crystals that were too anharmonic mostly came out at 0.4 to 0.9 times their measured conductivities, but CuI at 4 times. The force constants were fitted to the forces in 70 randomly displaced supercells, with Born charges found by perturbation theory with r²SCAN.", "By direction, the solution came to 0.48 W/(m K) along a, 0.36 along b and 0.36 along c.", "The heat capacity is 1.42 MJ/(m³ K). In displacements as large as classical thermal motion's, the cubic forces are 27% of the harmonic ones. The strongest bonds set that figure, which says little of a loosely held atom. Over all the modes, most of which carry little heat, the phonons' widths are on average 10.5% of their frequencies, and would be 6.5% without four-phonon scattering. Four-phonon collisions make 25% of the scattering of those that carry the heat.", "Half of the heat is carried by phonons below 27 cm⁻¹, and nine tenths below 104, in a spectrum that reaches 324 and whose widest gap runs from 155 to 200. Half is carried by free paths of over 5.9 nm, in modes that hold 0.52% of the heat capacity. Half is carried by phonons that are faster than 1.6 km/s, and half by those that live longer than 2.5 ps. These medians follow whichever modes still carry the heat, so more scattering can raise them.", "By frequency, in steps of 20 cm⁻¹ from zero, the shares of the heat are 39, 31, 9, 7, 3, 2 and 4%, with 5% above 140. By branch, counted from the lowest at each wavevector, the first 6 carry 15, 37, 16, 2, 1 and 0%, and the other 54 together 27%.", "These are the 8 modes with the largest shares of the heat on this mesh of 270 wavevectors, each with its number of equivalent wavevectors, its frequency, speed and lifetime, and their joint share: branch 2 at q = (0, 1/5, 0), ×2, 9 cm⁻¹, 1.6 km/s, 89 ps, 8.6%; branch 2 at q = (0, 0, 1/9), ×2, 10 cm⁻¹, 1.6 km/s, 76 ps, 8.6%; branch 3 at q = (0, 1/5, 1/9), ×4, 24 cm⁻¹, 2.9 km/s, 4.6 ps, 2.7%; branch 2 at q = (0, 2/5, 0), ×2, 17 cm⁻¹, 1.6 km/s, 36 ps, 2.7%; branch 2 at q = (1/3, 1/5, 1/9), ×8, 23 cm⁻¹, 2.0 km/s, 4.1 ps, 2.5%; branch 3 at q = (0, 1/5, 0), ×2, 18 cm⁻¹, 3.2 km/s, 6.2 ps, 2.4%; branch 3 at q = (0, 0, 1/9), ×2, 18 cm⁻¹, 3.0 km/s, 5.6 ps, 2.1%; branch 3 at q = (1/3, 1/5, 0), ×4, 36 cm⁻¹, 3.5 km/s, 1.9 ps, 2.1%. The modes nearest Γ also stand for the longer waves that the mesh misses, so their shares, and those of the lowest frequencies, depend on the mesh. The four-phonon rates are sampled at random, so the lifetime and share of a mode that is scattered mostly that way can be far off.", "It would be 22% higher without four-phonon scattering, the same with one isotope of each element, and the same by relaxation times. Tunnelling between modes gives 47% of it, or 0.19 W/(m K), which is left out of the shares of the heat above. Our own correction for the longest sound waves, which phono3py's mesh samples poorly, gives 8% of the conductivity. In grains of 100 nm, whose walls scatter every phonon, it is 0.37 W/(m K), or 92% as much. That includes 0.19 W/(m K) of tunnelling, which was calculated again with the walls' scattering added to the modes' widths. Of the heat in those grains, tunnelling aside, half is carried below 33 cm⁻¹ and nine tenths below 120, and the lowest three branches carry 63%. With tunnelling, the conductivity within such a grain is 0.47 W/(m K) along a, 0.31 along b and 0.32 along c. Tunnelling isn't calculated again for the mean values without four-phonon scattering and with one isotope of each element, but is held at 0.19 W/(m K).", "By the fitted force constants, the lowest optical mode at Γ is 35 cm⁻¹, moving the atoms mostly along a, with 70% of its kinetic energy on Ba and 27% on Se (22% on Se2); and the lowest mode of the waves that double the cell, at the zone-boundary point q = (1, 0, 0), is 27 cm⁻¹, moving the atoms mostly along a, with 48% of its kinetic energy on Se (29% on Se2 and 19% on Se1), 39% on Ba and 13% on Ge. Under 40 cm⁻¹ the fit can be off by tens of cm⁻¹, and can hide a weak instability. A mode can be low because its atoms are heavy, so these shares needn't show which atom is held most loosely.", "At 600 K its phonons are strongly damped. Heat then also shifts their frequencies, which is left out, and can change the value by a third or more.", "A separate calculation of its harmonic spectrum, by frozen waves, found no imaginary mode at its own wavevectors.", "The remaining notes are on the crystal's structure and ground state.", "The crystal lies 45 meV per atom above another structure of this formula, one built by analogy with a form of BaGeS₃, in space group P2_1/c."]}, "run_times": {"this_property": ["Drawing of randomly displaced supercells: 2 s on 4 vCPUs (Intel Xeon).", "r²SCAN+rVV10 single point, 74 runs: from 10 s (60 atoms, 4 k-points) to 1.8 min (100 atoms, 9 k-points) on 16 vCPUs, summing to 38 min.", "r²SCAN DFPT permittivity and Born charges with their ground state (20 atoms, 48 k-points, further k-points of its own for the field's response): 3.5 min on 16 vCPUs (AMD EPYC).", "phono3py and FourPhonon, phonon Boltzmann transport with three-phonon scattering and randomly sampled four-phonon processes, after a fit of force constants to given forces (20 atoms, 270 three-phonon q-points): 12 min on 16 vCPUs (AMD EPYC).", "Together these used 14 vCPU-hours."]}}